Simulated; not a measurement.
{"formula": "WNiRhIr", "space_group": "I-4m2", "property": "Mössbauer parameters", "of": {"nucleus": "193Ir"}, "method": {"name": "r²SCAN", "program": "dft", "known_error": "These runs use's own PAW data, which differ from the ground state's."}, "notes": ["Spin–orbit coupling is left out, which can move the gradients at and beside W and Ir. In our tests it moved some heavy elements' by next to nothing, and Bi's in Bi₂Se₃ by over half."], "values": {"sites": {"Ir": {"isomer_shift_mm_per_s": 1.04, "quadrupole_splitting_mm_per_s": 0.25, "Vzz_1e21_V_per_m2": 1.6, "asymmetry": 0, "Vzz_axis": "along c"}}}, "structure": {"cell": {"a": 3.84, "c": 7.348}, "sites": [["W", "2a", 0, 0, 0], ["Ni", "2b", 0, 0, 0.5], ["Rh", "2c", 0, 0.5, 0.25], ["Ir", "2d", 0, 0.5, 0.75]], "relaxed_in": "r²SCAN", "starting_structure": "a calculated one from the Alexandria database"}, "ground_state": {"method": "r²SCAN", "program": "dft", "energy_above_hull_meV_per_atom": 41, "magnetic_order": "none"}, "notes_on_the_results": {"notes": ["The parameters are for atoms at rest. Velocities are for the γ ray of 73 keV. The splitting has the sign of eQVzz, for the ground level's tabulated quadrupole moment Q of +751 mb (Stone, IAEA, INDC(NDS)-0833, 2021).", "By Löwdin's projections in the DFT code, Ir's d orbitals hold 7.91 electrons, and dxy + dx²−y² − (dxz + dyz)/2 − dz² is −0.01, with z along the axis of Vzz. These counts move charge from anions to cations, so they compare only between sites with like neighbours, and to about 0.03 electron. A positive imbalance makes Vzz more positive, but uneven p orbitals, which aren't counted, often outweigh it.", "The isomer shift is against Ir metal, from the density at the nucleus by a straight line that is fitted to the measured shifts of 7 sites. So few sites make the known error itself unsure, and five of them are complex ions, which we calculated in salts of our own choice."]}, "run_times": {"this_property": ["r²SCAN single point with electric field gradients (4 atoms, 21,296 k-points): 3.5 min on 4 vCPUs (Intel Xeon).", "r²SCAN single point with electric field gradients on a coarser k-mesh as a check (4 atoms, 7,776 k-points): 38 s on 4 vCPUs (Intel Xeon).", "r²SCAN single point (4 atoms, 3,888 k-points): 32 s on 4 vCPUs (AMD EPYC).", "Together these used 19 vCPU-minutes."]}}